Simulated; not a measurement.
{"formula": "LiHSO4", "space_group": "P2_1/c", "property": "surface energy and band edges", "of": {"face": "(0 1 1)", "termination": "HO, with O at 0.10 Å beneath it as cut"}, "method": {"name": "r²SCAN+rVV10 on a slab, with HSE06 for the band edges that are marked so", "program": "dft", "known_error": "In our tests on ten faces, ionisation energies were on average 0.4 eV off in HSE06 and 0.8 in r²SCAN, and up to 1.1 and 1.7 too low (MgO), and seven faces' affinities 0.3 and 0.4 eV off on average, and up to 0.9 and 1.2; the surface energy is untested."}, "notes": ["The band edges are the crystal's own, and leave out the face's states in the gap.", "Layers, chains or molecules can stay where the learned potential left them, with forces under the limit, so the outer atoms' moves are unsure.", "The cut breaks 7.3 Li–O (1.97 to 1.98 Å) bonds per nm², besides 3.6 H···O (1.60 Å) hydrogen bonds, for the two new faces together.", "The slab is bare and stoichiometric. A learned potential (PET-OMat) chose its cut and starting positions, from which r²SCAN+rVV10 relaxed it, with its middle held. A reconstruction may have been missed.", "The remaining notes are on the crystal's structure and ground state.", "The gap in r²SCAN+rVV10 is typically 20 to 30% too narrow, by our tests."], "caution": "Some of these results are doubtful; see the notes after them.", "values": {"surface_energy_J_per_m2": 0.36, "ionisation_energy_eV": 8.21, "electron_affinity_eV": 1.29, "ionisation_energy_hse06_eV": 9.11, "electron_affinity_hse06_eV": 0.86, "gap_at_face_eV": 6.3, "filled_surface_states_above_valence_top_eV": 0.62, "tensile_surface_stress_averaged_over_directions_N_per_m": 0.0, "outer_atoms_move_out_from_slab_middle_A": {"O": -0.26, "H": -0.18}}, "structure": {"cell": {"a": 4.928, "b": 7.199, "c": 8.564, "beta": 92.77}, "sites": [["Li", "4e", 0.0128, 0.1978, 0.0047], ["H", "4e", 0.3426, 0.6165, 0.2684], ["S", "4e", 0.2901, 0.5164, 0.7887], ["O", "4e", 0.1793, 0.5083, 0.6265], ["O", "4e", 0.1937, 0.1336, 0.3825], ["O", "4e", 0.2506, 0.7001, 0.8582], ["O", "4e", 0.3955, 0.0024, 0.7165]], "relaxed_in": "r²SCAN+rVV10", "starting_structure": "a calculated one from the Materials Project", "slab": {"atoms": 112, "thickness_A": 22.0, "surface_cell": {"a": 4.93, "b": 11.19, "gamma": 87.9}}}, "ground_state": {"method": "r²SCAN+rVV10", "program": "dft", "energy_above_hull_meV_per_atom": 0, "magnetic_order": "none"}, "notes_on_the_results": {"notes": ["Relaxing moves Li atoms by up to 1.0 Å, so the values are of a face that has rearranged, and may no longer end as it was cut.", "The gap is wider than any in our tests, so the band edges may be off by more than in those."]}, "run_times": {"this_property": ["The learned potential PET-OMat, first guess at the structure, which DFT may not use (28 atoms): 18 s on 4 vCPUs (AMD EPYC).", "The learned potential PET-OMat, screening and relaxations of candidate slabs, 4 runs (at most 128 atoms): from 3.5 min (1 face) to 13 min (13 faces) on 16 vCPUs, summing to 24 min.", "r²SCAN+rVV10 relaxation in a fixed cell, 8 runs (cell with vacuum): from 23 s (84 atoms, 6 k-points, 8 steps) to 47 s (84 atoms, 8 k-points, 8 steps) on 16 vCPUs, summing to 4.6 min.", "r²SCAN+rVV10 single point, 15 runs: from 5 s (28 atoms, 45 k-points) to 1.9 min (84 atoms, 15 k-points, cell with vacuum) on 16 vCPUs, summing to 6.7 min.", "r²SCAN+rVV10 single point with band energies, 4 runs (cell with vacuum): from 60 s to 2.3 min (both of those: 84 atoms, 15 k-points, bands at 29 k-points) on 16 vCPUs, summing to 6.6 min.", "r²SCAN+rVV10 single point with band energies, 2 runs (28 atoms, bands at 1 k-point): 6 s (24 k-points) and 7 s (30 k-points) on 4 vCPUs (AMD EPYC).", "HSE06 single point with band energies (28 atoms, 24 k-points, bands at 2 k-points): 25 s on 16 vCPUs (Intel Xeon).", "HSE06 single point, 4 runs (cell with vacuum): from 64 s (56 atoms, 6 k-points) to 1.9 min (84 atoms, 4 k-points) on 16 vCPUs, summing to 5.5 min.", "Together these used 13 vCPU-hours.", "These runs were for 4 cuts of its faces together."]}}